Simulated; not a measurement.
{"formula": "CdZn3Se4", "space_group": "Amm2", "property": "quasiparticle band gap", "method": {"name": "G₀W₀ from r²SCAN, without phonons or spin–orbit coupling, but for the values that name the coupling", "program": "dft", "known_error": "In our tests on 44 semiconductors without heavy atoms, none an oxide, G₀W₀ from r²SCAN missed the measured band gap by 0.15 eV on average, and was more often too wide."}, "notes": ["For the gap with spin–orbit coupling, each band edge is moved as the coupling moves it in r²SCAN.", "The DFT code gives the quasiparticle levels, and our own scripts extrapolate them in plane waves and k-points and interpolate them onto a denser mesh of k-points."], "caution": "The crystal's structure or ground state is in some doubt; see the notes after the results.", "structure": {"cell": {"a": 4.057, "b": 8.147, "c": 11.548}, "sites": [["Cd", "2a", 0, 0, 0], ["Zn", "2a", 0, 0, 0.4969], ["Zn", "4e", 0.5, 0.2486, 0.2477], ["Se", "2b", 0.5, 0, 0.3722], ["Se", "2b", 0.5, 0, 0.8606], ["Se", "4d", 0, 0.2381, 0.6284]], "relaxed_in": "r²SCAN+rVV10", "starting_structure": "a calculated one from the Materials Project"}, "values": {"band_gap_eV": 2.28, "gap_type": "direct", "valence_top_at": "Γ", "conduction_bottom_at": "Γ", "least_direct_gap_eV": 2.28, "numerical_error_eV": 0.05, "quasiparticle_weight_at_valence_top": 0.78, "quasiparticle_weight_at_conduction_bottom": 0.81, "gap_between_the_same_states_in_r²SCAN_eV": 1.51, "gap_between_the_same_states_with_bare_exchange_eV": 7.7, "band_gap_with_spin_orbit_eV": 2.18, "least_direct_gap_with_spin_orbit_eV": 2.18}, "measured": ["Measured on Zn3CdSe4 (alloy, F-43m): band gap 2.46 eV (film, 15 K, photoluminescence)."], "ground_state": {"method": "r²SCAN+rVV10", "program": "dft", "energy_above_hull_meV_per_atom": 19, "band_gap_eV": 1.46, "magnetic_order": "none"}, "notes_on_the_results": {"notes": ["G₀W₀ starts from r²SCAN without rVV10, whose gap on this structure is 1.51 eV.", "On 105 k-points, with the screening and the empty bands cut off at 100 eV, G₀W₀'s gap is an unconverged 2.24 eV. Extrapolating the mesh, from 45 and 105 points, changes that by +0.01 eV. Extrapolating the basis, by runs with harder PAW files and cutoffs of up to 260 eV on a coarser mesh, and by a remainder that is fitted to higher cutoffs in small cells, changes it by +0.03 eV. The numerical error is about ±0.05 eV, mostly from the basis.", "The remaining notes are on the crystal's structure and ground state.", "Another structure of this formula, one from the Materials Project in space group P-43m, lies 6 meV per atom below the crystal."]}, "run_times": {"this_property": ["G₀W₀@r²SCAN quasiparticle energies with their ground state, 2 runs (8 atoms, 493 bands, 100 eV screening cutoff): 26 s (45 k-points) and 82 s (105 k-points) on 16 vCPUs (AMD EPYC).", "G₀W₀@r²SCAN quasiparticle energies with their ground state, 4 runs (8 atoms, 2 k-points): from 9 s (493 bands, 100 eV screening cutoff) to 43 s (1,889 bands, 260 eV screening cutoff) on 4 vCPUs (AMD EPYC), summing to 82 s.", "r²SCAN+rVV10 single point with band energies (8 atoms, 54 k-points, bands at 29 k-points): 12 s on 4 vCPUs (AMD EPYC).", "r²SCAN single point, 2 runs (8 atoms): 9 s (54 k-points) and 20 s (224 k-points) on 4 vCPUs (AMD EPYC).", "r²SCAN single point with band energies, 2 runs (8 atoms, 54 k-points): 8 s (bands at 4 k-points) and 14 s (bands at 76 k-points) on 4 vCPUs (AMD EPYC).", "r²SCAN+SOC single point with band energies (8 atoms, 54 k-points, with a search for the band edges over many further k-points): 16 s on 16 vCPUs (AMD EPYC).", "Together these used 43 vCPU-minutes."]}}